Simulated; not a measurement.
{"fragment": "NH3", "formula": "H3N", "covered_by": "F*, 12 in the cell, or 11.9 a nm²", "face": "Rh(111)", "about": "Part of a network of reactions for the thermal atomic layer deposition of Rh on itself. The slab was cut from the crystal at rev-vdW-DF2's lattice (a = 3.811 Å), and is 6.6 Å thick, with its lowest 50% of atoms held. In rev-vdW-DF2's tests of this slab with Cl, CO and an adatom, a finer k-mesh than the energies' moved an energy of adsorption by up to 0.01 eV (0.6%), a wider cell (where the site was the same) by 0.04 eV (2.1%), and more held layers by 0.06 eV (3.0%), where the percentages are of those energies' mean size. The clean slab has no moment in rev-vdW-DF2, but r²SCAN+rVV10 has a magnetic state that is 3 meV an atom lower, which isn't used.", "method": "Plane-wave PAW DFT in our DFT code. rev-vdW-DF2 made the structures and vibrations, from starts that learned potentials proposed, and r²SCAN+rVV10, optB88-vdW and RPBE are single points on those structures. optB88-vdW is close kin to rev-vdW-DF2, so their agreement shows little. RPBE has no dispersion, so it binds large fragments too weakly, to the slab and to each other. A star marks what is adsorbed. Energies are electronic, with no zero-point energy unless they say so. PET-MAD ran with D3 dispersion. The slab is Rh64, with its lowest 32 atoms held, in a cell of 1.01 nm² by 22.5 Å, with a dipole correction. Its k-mesh is 2×2 shifted for structures and 3×3 shifted for energies, which are extrapolated from a Gaussian smearing of 0.2 eV. Each energy had a search for lower electronic states. rev-vdW-DF2's also tested for a magnet, and the other methods have spin only where it found one. In a bond or a structure the slab's atoms are marked (s) and the layer's (l), and z is from the slab's highest atom under the layer alone. Atoms count as bonded within 1.22 times the sum of their covalent radii plus 0.1 Å, and hollows of different stacking aren't told apart. Wavenumbers are with the slab held still, so by the reduced mass the stretch of a bond to one of its atoms is too low, by up to about half where that atom is much the lighter. The layer is held still too, so the stretch of a heavy atom's bond to one of its light atoms can be several times too low. The layer's copies are spectators, and whatever the equation names is added to them. Every structure has that same count, which stay whole on the slab but are arranged anew, and its energy is taken against the layer alone, as its own search arranged it, which needn't be the lowest way. What is added can squeeze the spectators into the rest of a small cell, which can cost more than on a wide face at this coverage. Only a metal atom that is added, bare or in a complex, may bond to spectators, and not if one of its ligands is their like. Any other bond to one counts as another species, and so as another step. Whether such a layer would form, or last at a process's temperature, isn't tested here.", "the_layer_alone_in_rev-vdW-DF2": {"copies_by_their_bonds": {"F to 2 Rh": 6, "F to 1 Rh": 4, "F to 3 Rh": 2}}, "known_errors": ["Against 9 binding energies of H, O and small molecules on Ru, Rh and Ir, derived from measurements, the mean absolute error was 0.33 eV (29% of the mean size) in rev-vdW-DF2, 0.49 (43%) in r²SCAN+rVV10, 0.33 (29%) in optB88-vdW and 0.29 (25%) in RPBE. In rev-vdW-DF2, all of them were too strong. RPBE's error is mostly that of NH₃ and two alkanes, which it binds too weakly or not at all. In rev-vdW-DF2, 7 differences between them of over 0.2 eV (0.61 on average) were 25% off, and 100% had the right sign. So rev-vdW-DF2 missed our pass mark (0.2 eV and 25%, with differences under 50% off and 85% right in sign). Trends between faces are barely tested. No measured case had a halogen, a precursor or a large ligand, or was on Mo or a compound.", "That check is of clean faces. Among spectators only two values were checked, water's binding among O on Ru and CO's barrier to burning among O on Rh (with 0.44 of a layer, against the measured 0.5), and the mean absolute error was 0.18 eV (20% of the mean size) in rev-vdW-DF2, 0.33 (37%) in r²SCAN+rVV10, 0.18 (21%) in optB88-vdW and 0.27 (30%) in RPBE. These are too few for a pass.", "A lower arrangement may exist. A fragment that is no step's reactant has seldom had such a start.", "Of 161 random states and tops on covered faces, a search twice as long from another seed found one lower by over 0.1 eV for 29 (18%), by 1.12 eV at most, and only a higher one for 25. It found one for 1 of the 2 that had none.", "In 14 random cases with no spin in the narrower cells, VASP's r²SCAN+rVV10 gave the saddles' heights over their two ends within 0.008 eV of this program's on average (1.0% of their mean size), and 0.04 eV at worst."], "search": "The learned potential PET-MAD relaxed 72 starts, and then 32 changes to the lowest. Another learned potential relaxed the lowest again. DFT relaxed 4 of the proposed structures.", "reaction": "NH3(g) → NH3*", "its_energy_eV": {"covered": {"rev-vdW-DF2": -2.35, "r²SCAN+rVV10": -2.47, "optB88-vdW": -2.37, "RPBE": -1.57, "range": "0.90 eV, 41% of their mean size (0.12 eV without RPBE)", "signs": "agree"}, "clean": {"rev-vdW-DF2": -1.14, "r²SCAN+rVV10": -1.26, "optB88-vdW": -1.13, "RPBE": -0.59}}, "rise_from_the_clean_face_eV": {"rev-vdW-DF2": -1.22, "r²SCAN+rVV10": -1.21, "optB88-vdW": -1.24, "RPBE": -0.98, "range": "0.26 eV, 22% of their mean size (0.03 eV without RPBE)", "signs": "agree"}, "in_rev-vdW-DF2": {"bonded": "N to 1 Rh", "bonded_on_the_clean_face": "N to 1 Rh", "bonds_to_the_slab_Å": {"N1–Rh(s)": [2.08]}, "own_bonds_Å": {"N1–H2": 1.03, "N1–H3": 1.03, "N1–H4": 1.03}, "bader_charge_e": 0.4, "bader_charges_e": {"N1": -1.0, "H2": 0.47, "H3": 0.47, "H4": 0.47}, "work_function_eV": {"the_layer_alone": 8.14, "with_it": 7.6}, "wavenumbers_cm-1": "231 244 270 445 846 857 1241 1538 1558 3174 3277 3293", "to_the_nearest_spectators_Å": ["H2–F(l) 1.85", "H3–F(l) 1.85", "H4–F(l) 1.85"], "structure_Å": "N1 0.00 0.00 2.09; H2 -0.56 0.81 2.42; H3 -0.41 -0.90 2.41; H4 0.99 0.08 2.39; Rh(s) -0.03 0.01 0.01; F(l) -1.81 2.03 1.84; F(l) -1.39 -2.37 1.87; F(l) 2.76 0.17 1.88"}, "run_times": ["a search for a fragment's layers with the learned potential PET-MAD (88 atoms): 1,709 s on 16 vCPUs (AMD EPYC).", "anneals by molecular dynamics, and relaxations with a learned potential, and not DFT (76 atoms): 104 s on one shared H100.", "relaxations with a learned potential, and not DFT, 2 runs (76 to 80 atoms): 1 to 2 s each on one shared H100.", "rev-vdW-DF2 relaxation of a slab in our DFT code, 8 runs (76 to 80 atoms): 58 to 310 s each on 16 vCPUs (AMD EPYC, Intel Xeon).", "rev-vdW-DF2 single point on a slab in our DFT code, with a search for lower electronic states, 3 runs (76 to 80 atoms): 21 to 651 s each on 16 vCPUs (AMD EPYC, Intel Xeon).", "a search for a fragment's poses with the learned potential PET-MAD (68 atoms): 59 s on 16 vCPUs (AMD EPYC).", "a search for a fragment's poses among spectators with the learned potential PET-MAD (80 atoms): 541 s on 16 vCPUs (Intel Xeon).", "r²SCAN+rVV10 single point on a slab in our DFT code, with a search for lower electronic states, 2 runs (76 to 80 atoms): 120 to 507 s each on 16 vCPUs (AMD EPYC, Intel Xeon).", "optB88-vdW single point on a slab in our DFT code, with a search for lower electronic states, 2 runs (76 to 80 atoms): 36 to 105 s each on 16 vCPUs (AMD EPYC, Intel Xeon).", "RPBE single point on a slab in our DFT code, with a search for lower electronic states, 2 runs (76 to 80 atoms): 35 to 53 s each on 16 vCPUs (AMD EPYC).", "rev-vdW-DF2 force constants of an adsorbate by finite differences in our DFT code (80 atoms): 533 s on 16 vCPUs (AMD EPYC)."]}